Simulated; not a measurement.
{"formula": "RbCaPS4", "space_group": "P2_1/m", "property": "spin–orbit splittings at the band edges", "method": {"name": "r²SCAN with spin–orbit coupling", "program": "dft", "known_error": "In our tests on 11 semiconductors with no atom heavier than tellurium, r²SCAN's split-off energies were typically 5% under the measured ones (in Carrier and Wei, arXiv:cond-mat/0403409), while its gaps are usually too narrow, and its spin splittings have had only one test against measurement (Sakano et al., arXiv:1205.3005)."}, "notes": ["The bands, and so the gap, were made self-consistent with spin–orbit coupling, with no atom moved.", "The crystal has an inversion, which with time reversal keeps every level twofold, so no band's spins are split.", "Coordinates of k are in the reciprocal axes of the conventional cell.", "The remaining notes are on the crystal's structure and ground state.", "The gap in r²SCAN+rVV10 is typically 20 to 30% too narrow, by our tests."], "structure": {"cell": {"a": 6.402, "b": 6.63, "c": 8.823, "beta": 108.35}, "sites": [["Rb", "2e", 0.2222, 0.25, 0.4311], ["Ca", "2e", 0.2673, 0.25, 0.9528], ["P", "2e", 0.703, 0.25, 0.821], ["S", "2e", 0.8904, 0.25, 0.0556], ["S", "2e", 0.8928, 0.25, 0.674], ["S", "4f", 0.5014, 0.5044, 0.2204]], "relaxed_in": "r²SCAN+rVV10", "starting_structure": "a calculated one from the Alexandria database"}, "values": {"r²SCAN_gap_without_the_coupling_eV": 3.06, "r²SCAN_gap_with_the_coupling_eV": 3.06, "valence_top_at": "near k = (0.17, 0, −0.08)", "conduction_bottom_at": "zone-boundary point k = (0.5, 0, 0)", "valence_spin_splitting_meV": 0, "valence_spin_splitting_coefficient_α_eV_Å": 0, "conduction_spin_splitting_meV": 0, "conduction_spin_splitting_coefficient_α_eV_Å": 0}, "ground_state": {"method": "r²SCAN+rVV10", "program": "dft", "energy_above_hull_meV_per_atom": 0, "magnetic_order": "none"}, "notes_on_the_results": {"notes": ["Without the coupling, neither edge is a threefold level that lies clear of the other bands, so no split-off energy is given."]}, "run_times": {"this_property": ["r²SCAN single point (14 atoms, 24 k-points): 10 s on 4 vCPUs (Intel Xeon).", "r²SCAN single point (14 atoms, 120 k-points): 7 s on 16 vCPUs (Intel Xeon).", "r²SCAN single point with band energies (14 atoms, 24 k-points, bands at 76 k-points): 17 s on 16 vCPUs (Intel Xeon).", "r²SCAN single point with band energies (14 atoms, 24 k-points, bands at 26 k-points): 16 s on 4 vCPUs (Intel Xeon).", "r²SCAN+SOC single point with band energies (14 atoms, 24 k-points, with a search for the band edges over many further k-points): 10 s on 16 vCPUs (AMD EPYC).", "Together these used 11 vCPU-minutes."]}}